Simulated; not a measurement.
{"formula": "Ni3RhSe4", "space_group": "P-43m", "property": "orbital make-up of the electronic states", "method": {"name": "r²SCAN, with Löwdin's projections of the states", "program": "our DFT code", "known_error": "In our tests on 61 crystals, our DFT code and VASP agreed within 0.05 eV on a centre and 1 point on a share nine times in ten, but another choice of orbitals often changes a share by 10 to 60% of itself, and typically moves a centre by 0.1 eV, or by 0.3 for an early metal's d and 0.7 for a metal's p."}, "notes": ["Our DFT code projects the states on free atoms' orbitals, made orthogonal by Löwdin's method, and our own script averages over energy, so counts and shares are approximate.", "A shell's centre is the mean energy of the middle 80% of its filled states, over all its element's atoms, and its marks are the means around their 10% and 90% points. Its count includes its share of the bonds, so a formally empty shell has one too.", "Energies are from the Fermi level, and states are counted down to −12 eV, or −17 for Se 4p. A shell may have gaps between its marks, so its centre is a mean and needn't be a level. Weight in a distant band can pull a mark far out, and the centre too.", "Densities of states are of both spins, and are converged to about 5%, except beside narrow peaks and in dips. Those at the Fermi level are averaged over about 0.1 eV, so beside a steep edge they take in its tail.", "The rest of the states lies in shells that aren't named, such as most elements' outer s, or in no orbital, as between the atoms. Most metals' empty p shells aren't projected on, so their neighbours' counts and shares take in part of that weight.", "These states are calculated without spin–orbit coupling, which would split Se 4p."], "structure": {"cell": {"a": 5.254}, "sites": [["Ni", "3c", 0, 0.5, 0.5], ["Rh", "1b", 0.5, 0.5, 0.5], ["Se", "4e", 0.2315, 0.2315, 0.2315]], "relaxed_in": "r²SCAN", "starting_structure": "a calculated one from the Alexandria database"}, "values": {"filled_shells": {"Ni 3d": {"electrons_per_atom": 8.7, "centre_eV": -2.15, "lower_mark_eV": -4.2, "upper_mark_eV": -0.9}, "Rh 4d": {"electrons_per_atom": 8.1, "centre_eV": -3.61, "lower_mark_eV": -5.9, "upper_mark_eV": -1.2}, "Se 4p": {"electrons_per_atom": 4.4, "centre_eV": -4.29, "lower_mark_eV": -6.2, "upper_mark_eV": -1.0}}, "states_at_the_fermi_level_per_eV_per_atom": 0.75, "mean_states_per_eV_per_atom_in_ranges_from_the_fermi_level": {"−1.5 to 0 eV": 0.89, "−0.3 to 0 eV": 0.59, "0 to 0.3 eV": 0.82, "0 to 1.5 eV": 0.75}, "shares_at_the_fermi_level_percent": {"Ni 3d": 39, "Se 4p": 38, "Rh 4d": 17, "the rest": 6}, "states_at_the_fermi_level_per_eV_per_atom_of_its_element": {"Ni 3d": 0.78, "Rh 4d": 1.0, "Se 4p": 0.56}}, "ground_state": {"method": "r²SCAN", "program": "our DFT code", "energy_above_hull_meV_per_atom": 103, "magnetic_order": "none"}, "notes_on_the_results": {"notes": ["Within 1.5 eV of the Fermi level the density of states, per eV and atom and averaged over about 0.1 eV, is highest (1.60) at −1.30 eV. It stays above half of that from −2.68 to −1.12 eV, which reaches beyond those 1.5 eV. Within 1.5 eV of the Fermi level it is lowest (0.026) at the upper end of that range."]}, "run_times": {"this_property": ["Our DFT code, r²SCAN single point with density of states (8 atoms, 7×7×7 k-mesh, 13×13×13 k-mesh for the density of states): 43 s on 4 vCPUs (Intel Xeon)."]}}